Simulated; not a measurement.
{"step": "MoO2(acac)2* → MoO2(acac)* + acac*", "covered_by": "CO*, 9 in the cell, or 5.4 a nm²", "abbreviations": {"acac": "acetylacetonate, C5H7O2"}, "face": "Mo(321)", "about": "Part of a network of reactions for the thermal atomic layer deposition of Mo on itself. The slab was cut from the crystal at rev-vdW-DF2's lattice (a = 3.149 Å), and is 8.2 Å thick, with its lowest 45% of atoms held. It has narrow (110) terraces, between close-packed steps. In rev-vdW-DF2's tests of this slab with Cl, CO and an adatom, a finer k-mesh than the energies' moved an energy of adsorption by up to 0.02 eV (0.9%), a wider cell (where the site was the same) by 0.010 eV (0.5%), and more held layers by 0.007 eV (0.4%), where the percentages are of those energies' mean size.", "method": "Plane-wave PAW DFT in our DFT code. rev-vdW-DF2 made the structures and vibrations, from starts that learned potentials proposed, and r²SCAN+rVV10, optB88-vdW and RPBE are single points on those structures. optB88-vdW is close kin to rev-vdW-DF2, so their agreement shows little. RPBE has no dispersion, so it binds large fragments too weakly, to the slab and to each other. A star marks what is adsorbed. Energies are electronic, with no zero-point energy unless they say so. PET-MAD ran with D3 dispersion. The slab is Mo99, with its lowest 45 atoms held, in a cell of 1.67 nm² by 27.5 Å, with a dipole correction. Its k-mesh is 2×2 shifted for structures and 2×2 shifted for energies, which are extrapolated from a Gaussian smearing of 0.2 eV. Each energy had a search for lower electronic states. rev-vdW-DF2's also tested for a magnet, and the other methods have spin only where it found one. In a bond or a structure the slab's atoms are marked (s) and the layer's (l), and z is from the slab's highest atom under the layer alone. Atoms count as bonded within 1.22 times the sum of their covalent radii plus 0.1 Å, and hollows of different stacking aren't told apart. Wavenumbers are with the slab held still, so by the reduced mass the stretch of a bond to one of its atoms is too low, by up to about half where that atom is much the lighter. The layer is held still too, so the stretch of a heavy atom's bond to one of its light atoms can be several times too low. The layer's copies are spectators, and whatever the equation names is added to them. Every structure has that same count, which stay whole on the slab but are arranged anew, and its energy is taken against the layer alone, as its own search arranged it, which needn't be the lowest way. What is added can squeeze the spectators into the rest of a small cell, which can cost more than on a wide face at this coverage. Only a metal atom that is added, bare or in a complex, may bond to spectators, and not if one of its ligands is their like. Any other bond to one counts as another species, and so as another step. Whether such a layer would form, or last at a process's temperature, isn't tested here. Each reactant and product is at its lowest found, in a cell of its own with the whole layer. But MoO2(acac)2* was sought by landing the free molecule, so a lower form may lie behind a barrier. A path may pass through such a form, and the values still count from the given one.", "the_layer_alone_in_rev-vdW-DF2": {"copies_by_their_bonds": {"C to 4 Mo; O to 1 Mo": 4, "C to 3 Mo; O to 2 Mo": 4, "C to 4 Mo; O to 2 Mo": 1}}, "search": "The learned potential PET-MAD began 32 scans, tried tops in 96 further arrangements of the spectators, and refined the lowest. DFT tried 2 of its lowest paths, and a lower one may exist. Moves between sites, of the spectators too, are taken to be faster than the step.", "known_errors": ["Against 15 barriers of small molecules on Ru, Rh, Ir and NiAl, derived from measurements (three are those of functionals that match molecular beams, one of them RPBE), the mean absolute error was 0.41 eV (46% of the mean size) in rev-vdW-DF2, 0.50 (55%) in r²SCAN+rVV10, 0.35 (39%) in optB88-vdW and 0.16 (18%) in RPBE. On average rev-vdW-DF2 put the 7 from the gas 0.56 eV (77%) too low, the 5 splittings on the surface 0.29 eV (31%) too low and the 3 recombinations 0.28 eV (22%) too high. In rev-vdW-DF2, 29 differences between them of over 0.2 eV (0.87 on average) were 58% off, and 86% had the right sign. So rev-vdW-DF2 missed our pass mark (0.2 eV and 25%, with differences under 50% off and 85% right in sign). RPBE met it. Trends between faces are barely tested. No measured case had a halogen, a precursor or a large ligand, or was on Mo or a silicide.", "In all 26 whole reactions that were checked against tabulated enthalpies (of metal halides, carbonyls and RuO₄), all four methods put the way from the gaseous precursor to the film too far uphill, by a mean 1.6 to 1.9 eV a molecule (47% to 57% of the mean size). Their spread doesn't show this error, and how it's shared among the steps is unknown.", "That check is of clean faces. Among spectators only two values were checked, water's binding among O on Ru and CO's barrier to burning among O on Rh (with 0.44 of a layer, against the measured 0.5), and the mean absolute error was 0.18 eV (20% of the mean size) in rev-vdW-DF2, 0.33 (37%) in r²SCAN+rVV10, 0.18 (21%) in optB88-vdW and 0.27 (30%) in RPBE. These are too few for a pass.", "A lower arrangement may exist. A fragment that is no step's reactant has seldom had such a start.", "Of 161 random states and tops on covered faces, a search twice as long from another seed found one lower by over 0.1 eV for 29 (18%), by 1.12 eV at most, and only a higher one for 25. It found one for 1 of the 2 that had none.", "In 14 random cases with no spin in the narrower cells, VASP's r²SCAN+rVV10 gave the saddles' heights over their two ends within 0.008 eV of this program's on average (1.0% of their mean size), and 0.04 eV at worst."], "outcome": "The top is a saddle that was converged on DFT's forces, with a negative curvature along its mode. DFT relaxations from its two sides gave the structures before and after it. Those could stop at 0.05 eV/Å, so either may be a shelf and no true minimum. It's the highest point of a path of several stages, not all of which DFT followed. The reactants are still whole on both sides of this saddle, so it only changes how they're bound. A further search went on from there towards the products, and its top lies 0.08 eV lower in rev-vdW-DF2.", "top_above_the_reactants_eV": {"covered": {"rev-vdW-DF2": 0.75, "r²SCAN+rVV10": 0.67, "optB88-vdW": 0.74, "RPBE": 0.84, "range": "0.17 eV, 23% of their mean size (0.08 eV without RPBE)"}}, "top_above_the_free_molecule_eV": {"covered": {"rev-vdW-DF2": -4.2, "r²SCAN+rVV10": -4.79, "optB88-vdW": -4.3, "RPBE": -0.33, "range": "4.46 eV, 131% of their mean size (0.59 eV without RPBE)", "signs": "agree"}}, "entrance": "PET-MAD pressed the molecule through the layer onto the slab and lifted it off in several ways, and DFT relaxed only the highest point of the lowest one or two, with the height of its centre held and springs that keep its bonds from stretching far, which can raise it. A point whose layer then moved by over 0.8 Å is passed over, so the easiest way in may be lower. It lay 3.3 Å from the slab, and at -0.83 eV against the free molecule in rev-vdW-DF2. So no clear barrier over the gas was seen, but the potential may hide one further in. In rev-vdW-DF2 it takes 0.7 eV/Å to hold it there, so it's on a steep slope, and the top lies elsewhere. The layer moved by up to 0.3 Å in that relaxation, so a point further in may lie higher.", "rates": {"about": "By transition-state theory, at kT/h over the highest in free energy of the top and the two sides, with no tunnelling, diffusion or count of equivalent paths. Where two fragments meet, a constant is per site, and is to be multiplied by both coverages. The adsorbate's atoms vibrate harmonically on a rigid slab, with imaginary modes and those under 50 cm⁻¹ raised to that, which understates the entropy of what is loosely bound. They leave out the layer's own vibrations and the entropy of its arrangements. The products apart have no energy here, so no rise to them is counted.", "°C": [200, 300, 400], "forward": {"rev-vdW-DF2_zero_point_change_to_the_top_eV": 0.05, "rev-vdW-DF2_prefactor_over_the_top_at_300_°C_per_s": "1.0e+13", "log10_rate_constant_per_s": {"rev-vdW-DF2": [4.5, 6.0, 7.1], "r²SCAN+rVV10": [5.3, 6.7, 7.6], "optB88-vdW": [4.6, 6.1, 7.1], "RPBE": [3.5, 5.2, 6.4], "range": [1.8, 1.5, 1.2], "range_without_RPBE": [0.8, 0.7, 0.5]}}, "from_the_gas": {"about": "Of an ideal gas that is trapped at every collision, and then either leaves or takes this step, on 15 sites a nm². It assumes a free way to where the path begins, which may be a ready hole in the layer, so the real chance may be orders of magnitude lower.", "collisions_per_site_and_s_at_10_Pa": [4500.0, 4100.0, 3700.0], "log10_chance_per_collision_if_the_way_in_is_free": {"rev-vdW-DF2": [0.0, 0.0, 0.0], "r²SCAN+rVV10": [0.0, 0.0, 0.0], "optB88-vdW": [0.0, 0.0, 0.0], "RPBE": [-6.1, -6.7, -7.1], "range": [6.1, 6.7, 7.1], "range_without_RPBE": [0.0, 0.0, 0.0]}}}, "in_rev-vdW-DF2": {"apart": {"MoO2(acac)2*": "Mo to 6 Mo; O to 2 Mo (×3); C to 1 Mo; C to 3 Mo; H to 1 Mo; C to 2 Mo; O to 3 Mo"}, "along_the_path": {"before": {"eV_against_the_top_on_the_structures_mesh": -0.62, "parting_Mo1–O29_Å": 2.07, "bonded": "Mo to 3 Mo; C to 2 Mo; O to 1 Mo (×2); C to 1 Mo; O to 3 Mo"}, "top": {"eV_against_the_top_on_the_structures_mesh": 0.0, "parting_Mo1–O29_Å": 2.07, "bonded": "Mo to 3 Mo; C to 2 Mo; O to 1 Mo (×2); C to 1 Mo; H to 1 Mo; O to 2 Mo; O to 3 Mo"}, "after": {"eV_against_the_top_on_the_structures_mesh": -0.28, "parting_Mo1–O29_Å": 2.05, "bonded": "Mo to 3 Mo; C to 2 Mo; O to 1 Mo; C to 1 Mo; O to 2 Mo (×2); O to 3 Mo"}}, "at_the_top": {"bonds_to_the_slab_Å": {"Mo1–Mo(s)": [2.56, 2.95, 3.1], "C6–Mo(s)": [2.35, 2.42], "O7–Mo(s)": [2.0], "C8–Mo(s)": [2.43], "H14–Mo(s)": [2.17], "O15–Mo(s)": [2.2, 2.28], "O30–Mo(s)": [1.93], "O31–Mo(s)": [2.07, 2.11, 2.19]}, "own_bonds_Å": {"C2–C6": 1.51, "Mo1–O7": 2.07, "C6–O7": 1.43, "C6–C8": 1.46, "C8–C10": 1.4, "C10–C11": 1.49, "C10–O15": 1.34, "C16–C20": 1.5, "Mo1–O21": 2.08, "C20–O21": 1.29, "C20–C22": 1.39, "C22–C24": 1.4, "C24–C25": 1.49, "Mo1–O29": 2.07, "C24–O29": 1.29, "Mo1–O30": 1.98, "Mo1–O31": 2.02}, "bader_charge_e": -2.09, "bader_charges_e": {"Mo1": 1.76, "C2": 0.04, "C6": 0.2, "O7": -1.06, "C8": -0.14, "C10": 0.57, "C11": 0.0, "O15": -1.18, "C16": 0.02, "C20": 0.73, "O21": -1.11, "C22": -0.01, "C24": 0.74, "C25": 0.01, "O29": -1.11, "O30": -0.95, "O31": -1.11}, "work_function_eV": {"the_layer_alone": 5.38, "with_it": 4.25}, "wavenumbers_cm-1": "40i 53 58 76 91 94 112 118 127 139 149 164 167 179 185 196 205 217 232 246 257 262 274 293 323 358 368 392 401 409 419 450 453 485 510 531 548 559 580 611 614 646 670 769 780 810 889 935 946 949 954 990 1003 1008 1013 1015 1018 1062 1169 1177 1210 1274 1279 1318 1334 1346 1348 1363 1389 1404 1419 1420 1421 1423 1430 1432 1474 1518 1532 2660 2915 2923 2954 2968 2998 3005 3009 3040 3041 3049 3057 3072 3121", "to_the_nearest_spectators_Å": ["H28–O(l) 2.24", "H14–C(l) 2.79", "H4–O(l) 2.80"], "structure_Å": "Mo1 0.00 0.00 1.42; C2 4.16 -0.63 2.77; H3 5.23 -0.37 2.77; H4 4.06 -1.69 2.51; H5 3.77 -0.47 3.79; C6 3.40 0.24 1.80; O7 2.03 -0.17 1.74; C8 3.64 1.68 1.83; H9 4.41 2.05 2.51; C10 2.78 2.62 1.27; C11 2.78 4.03 1.78; H12 1.78 4.29 2.16; H13 3.53 4.15 2.58; H14 3.08 4.81 1.03; O15 1.79 2.25 0.45; C16 -0.06 -0.95 5.67; H17 0.66 -1.76 5.55; H18 -0.84 -1.25 6.38; H19 0.48 -0.08 6.08; C20 -0.63 -0.60 4.33; O21 0.23 -0.16 3.48; C22 -1.99 -0.73 4.05; H23 -2.63 -1.15 4.82; C24 -2.60 -0.23 2.90; C25 -4.08 -0.27 2.77; H26 -4.35 -0.75 1.81; H27 -4.56 -0.81 3.59; H28 -4.47 0.75 2.73; O29 -1.98 0.34 1.91; O30 -0.73 -1.83 1.55; O31 -0.59 1.44 0.13; Mo(s) -0.11 0.30 -1.67; Mo(s) 0.02 -1.97 -0.23; Mo(s) 2.41 -0.50 -0.20; Mo(s) 4.71 0.80 -0.16; Mo(s) 2.38 5.01 -1.01; Mo(s) 2.34 1.71 -1.70; Mo(s) 0.23 3.12 -0.84; Mo(s) -2.24 2.00 -0.99; O(l) -6.49 1.10 1.83; C(l) 4.69 7.08 0.80; O(l) 4.68 -4.06 1.16"}}, "notes": ["On the clean face's lowest proposed path DFT found no saddle, as it only falls towards the products, so there is no top to compare."], "doubts": ["Some of these results are doubtful; see the notes after them."], "notes_on_the_results": {"doubts": ["In rev-vdW-DF2 1 of 5 starts of MoO2(acac)2* on the clean face didn't stay as they were. The lowest of those became MoO(acac)2* + O*, 1.25 eV above the given state, which may be short-lived.", "The top, with the layer, moves an atom of the slab by about 1.08 Å, so it doesn't simply lie on the face as that was cut."]}, "run_times": ["a search for a fragment's layers with the learned potential PET-MAD (161 atoms): 7,889 s on 16 vCPUs (Intel Xeon).", "anneals by molecular dynamics, and relaxations with a learned potential, and not DFT (117 atoms): 109 s on one shared H100.", "relaxations with a learned potential, and not DFT (117 atoms): 2 s on one shared H100.", "rev-vdW-DF2 relaxation of a slab in our DFT code, 5 runs (117 atoms): 179 to 1,000 s each on 16 vCPUs (AMD EPYC, Intel Xeon).", "rev-vdW-DF2 single point on a slab in our DFT code, with a search for lower electronic states, 4 runs (117 to 148 atoms): 89 to 2,268 s each on 16 vCPUs (AMD EPYC, Intel Xeon).", "a search for a fragment's poses with the learned potential PET-MAD (130 atoms): 2,681 s on 16 vCPUs (Intel Xeon).", "a search for a step's saddles with the learned potential PET-MAD, 3 runs (130 to 148 atoms): 3,222 to 8,127 s each on 16 vCPUs (AMD EPYC, Intel Xeon).", "a search for a fragment's poses among spectators with the learned potential PET-MAD (148 atoms): 2,023 s on 16 vCPUs (Intel Xeon).", "rev-vdW-DF2 search for a saddle and its ends in our DFT code, with the learned potential PET-MAD choosing the steps, 2 runs (148 atoms): 2,067 to 2,457 s each on 16 vCPUs (AMD EPYC).", "r²SCAN+rVV10 single point on a slab in our DFT code, with a search for lower electronic states, 2 runs (117 to 148 atoms): 290 to 488 s each on 16 vCPUs (AMD EPYC, Intel Xeon).", "optB88-vdW single point on a slab in our DFT code, with a search for lower electronic states, 2 runs (117 to 148 atoms): 94 to 128 s each on 16 vCPUs (AMD EPYC, Intel Xeon).", "RPBE single point on a slab in our DFT code, with a search for lower electronic states, 2 runs (117 to 148 atoms): 81 to 348 s each on 16 vCPUs (Intel Xeon).", "rev-vdW-DF2 force constants of an adsorbate by finite differences in our DFT code, 6 runs (148 atoms): 1,187 to 4,190 s each on 16 vCPUs (AMD EPYC, Intel Xeon)."]}